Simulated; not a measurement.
{"formula": "TlClO4", "space_group": "Pnma", "property": "phonon spectrum", "method": {"name": "harmonic phonons by finite displacements in r²SCAN", "program": "The DFT code for the forces and phonopy 4.13 for the interpolation, with our own scripts for the force constants and sums", "known_error": "In our tests of r²SCAN on insulators without moments, the highest optical frequency at Γ, without any longitudinal shift, was typically 1.3% from the measured one (91 crystals) and the entropy at 298 K 1.2% (62), with nine in ten within about 6 and 4%, but one soft polar mode was 30% too low."}, "notes": ["The force constants are from frozen waves at 8 distinct wavevectors, on a superlattice that is at least 11 Å across.", "The LO–TO splitting is from Born charges and ε∞ found by perturbation theory with r²SCAN.", "The optical frequencies at Γ are without the shift of the longitudinal modes.", "The sums over the modes are given whether or not the crystal survives to each temperature, and leave out anharmonicity and thermal expansion.", "An instability between the calculated wavevectors could be missed, as could a weak one to a uniform strain.", "The Debye temperature is that of a Debye spectrum with the same mean frequency, and can lie far from the usual one, which rests on the sound waves.", "The dispersion's lines are in the reciprocal axes of the conventional cell, and run from Γ up to the wave that doubles the primitive cell. A point with * is interpolated, which is least sure for the lowest branches, and can make a real mode imaginary. At ζ = 0 the longitudinal modes have their shift for that direction.", "Wavevectors q are in the reciprocal axes of the conventional cell.", "The vibrations are calculated without spin–orbit coupling, which can shift them with such heavy atoms.", "The remaining notes are on the crystal's structure and ground state.", "The gap in r²SCAN is typically 20 to 30% too narrow, by our tests.", "With spin–orbit coupling a gap in r²SCAN is usually too narrow, so it needn't be nearer the real one than the gap without."], "caution": "The crystal's structure or ground state is in some doubt; see the notes after the results.", "structure": {"cell": {"a": 9.28, "b": 5.77, "c": 7.476}, "sites": [["Tl", "4c", 0.1782, 0.25, 0.1673], ["Cl", "4c", 0.0723, 0.25, 0.6901], ["O", "4c", 0.192, 0.25, 0.5652], ["O", "4c", 0.4369, 0.25, 0.9041], ["O", "8d", 0.0822, 0.045, 0.8035]], "relaxed_in": "r²SCAN", "starting_structure": "a calculated one from the Materials Cloud three-dimensional crystals database, as copied in the data set Massive Atomic Diversity"}, "values": {"has_imaginary_modes": false, "highest_frequency_cm-1": 1174, "optical_frequencies_at_gamma_cm-1": [28, 28, 30, 31, 32, 36, 36, 45, 47, 47, 48, 55, 60, 65, 67, 72, 74, 74, 79, 82, 82, 89, 90, 92, 92, 92, 95, 97, 99, 102, 105, 113, 121, 448, 449, 449, 449, 449, 452, 452, 457, 606, 607, 609, 609, 610, 610, 611, 614, 614, 616, 621, 623, 934, 934, 935, 935, 1042, 1045, 1049, 1060, 1070, 1072, 1076, 1093, 1122, 1124, 1139, 1169], "highest_longitudinal_frequency_at_gamma_cm-1": 1174, "frequencies_at_zone_boundary_cm-1": {"q = (0, 0, 1/2)": [18, 18, 22, 22, 32, 32, 33, 33, 44, 44, 49, 49, 51, 51, 60, 60, 73, 73, 75, 75, 76, 76, 86, 86, 91, 91, 95, 95, 96, 96, 99, 99, 104, 104, 117, 117, 447, 447, 449, 449, 452, 452, 452, 452, 607, 607, 610, 610, 610, 610, 614, 614, 616, 616, 622, 622, 934, 934, 935, 935, 1044, 1044, 1054, 1054, 1078, 1078, 1118, 1118, 1122, 1122, 1151, 1151], "q = (1/2, 0, 0)": [19, 19, 22, 22, 31, 31, 34, 34, 40, 40, 42, 42, 47, 47, 53, 53, 70, 70, 74, 74, 77, 77, 84, 84, 90, 90, 93, 93, 100, 100, 102, 102, 102, 102, 122, 122, 449, 449, 450, 450, 451, 451, 454, 454, 607, 607, 609, 609, 610, 610, 612, 612, 618, 618, 623, 623, 934, 934, 935, 935, 1044, 1044, 1054, 1054, 1073, 1073, 1084, 1084, 1131, 1131, 1171, 1171], "q = (0, 1/2, 0)": [22, 22, 27, 27, 28, 28, 34, 34, 40, 40, 45, 45, 54, 54, 60, 60, 63, 63, 73, 73, 74, 74, 78, 78, 88, 88, 93, 93, 100, 100, 102, 102, 108, 108, 108, 108, 448, 448, 449, 449, 451, 451, 459, 459, 608, 608, 609, 609, 612, 612, 613, 613, 616, 616, 618, 618, 934, 934, 934, 934, 1050, 1050, 1069, 1069, 1079, 1079, 1097, 1097, 1122, 1122, 1144, 1144], "q = (1/2, 0, 1/2)": [25, 25, 27, 27, 32, 32, 32, 32, 40, 40, 49, 49, 53, 53, 58, 58, 70, 70, 75, 75, 79, 79, 86, 86, 89, 89, 95, 95, 99, 99, 104, 104, 104, 104, 113, 113, 448, 448, 449, 449, 450, 450, 451, 451, 607, 607, 610, 610, 611, 611, 612, 612, 620, 620, 621, 621, 934, 934, 935, 935, 1046, 1046, 1052, 1052, 1082, 1082, 1096, 1096, 1134, 1134, 1155, 1155], "q = (0, 1/2, 1/2)": [27, 27, 29, 29, 29, 29, 38, 38, 40, 40, 48, 48, 59, 59, 61, 61, 65, 65, 70, 70, 78, 78, 82, 82, 88, 88, 92, 92, 97, 97, 105, 105, 108, 108, 109, 109, 447, 447, 448, 448, 450, 450, 457, 457, 607, 607, 608, 608, 611, 611, 615, 615, 616, 616, 620, 620, 934, 934, 934, 934, 1050, 1050, 1060, 1060, 1080, 1080, 1113, 1113, 1122, 1122, 1147, 1147], "q = (1/2, 1/2, 0)": [27, 27, 27, 27, 29, 29, 29, 29, 45, 45, 45, 45, 55, 55, 55, 55, 67, 67, 67, 67, 75, 75, 75, 75, 92, 92, 92, 92, 101, 101, 101, 101, 106, 106, 106, 106, 449, 449, 449, 449, 455, 455, 455, 455, 609, 609, 609, 609, 612, 612, 612, 612, 617, 617, 617, 617, 934, 934, 934, 934, 1066, 1066, 1066, 1066, 1078, 1078, 1078, 1078, 1136, 1136, 1136, 1136], "q = (1/2, 1/2, 1/2)": [30, 30, 30, 30, 33, 33, 33, 33, 49, 49, 49, 49, 58, 58, 58, 58, 65, 65, 65, 65, 80, 80, 80, 80, 92, 92, 92, 92, 102, 102, 102, 102, 107, 107, 107, 107, 448, 448, 448, 448, 453, 453, 453, 453, 607, 607, 607, 607, 613, 613, 613, 613, 618, 618, 618, 618, 934, 934, 934, 934, 1055, 1055, 1055, 1055, 1095, 1095, 1095, 1095, 1134, 1134, 1134, 1134]}, "dispersion_cm-1": {"(ζ, 0, 0)": {"ζ = 0": [0, 0, 0, 28, 29, 30, 31, 32, 36, 39, 47, 47, 47, 48, 55, 60, 65, 72, 74, 74, 79, 80, 82, 82, 89, 90, 92, 92, 95, 97, 99, 102, 105, 113, 121, 123, 448, 449, 449, 449, 449, 452, 452, 457, 606, 607, 609, 609, 610, 610, 611, 614, 616, 621, 623, 623, 934, 934, 935, 935, 1042, 1045, 1049, 1060, 1070, 1072, 1078, 1093, 1124, 1139, 1169, 1174], "ζ = 1/4*": [10, 12, 21, 26, 28, 29, 32, 32, 35, 39, 46, 47, 47, 49, 53, 58, 64, 73, 74, 74, 78, 79, 83, 84, 90, 92, 92, 94, 94, 98, 100, 101, 104, 110, 121, 123, 449, 449, 449, 449, 451, 451, 452, 456, 606, 607, 609, 610, 610, 610, 611, 614, 616, 620, 623, 623, 934, 934, 935, 935, 1043, 1045, 1051, 1058, 1071, 1073, 1079, 1090, 1126, 1137, 1170, 1173], "ζ = 1/2": [19, 19, 22, 22, 31, 31, 34, 34, 40, 40, 42, 42, 47, 47, 53, 53, 70, 70, 74, 74, 77, 77, 84, 84, 90, 90, 93, 93, 100, 100, 102, 102, 102, 102, 122, 122, 449, 449, 450, 450, 451, 451, 454, 454, 607, 607, 609, 609, 610, 610, 612, 612, 618, 618, 623, 623, 934, 934, 935, 935, 1044, 1044, 1054, 1054, 1073, 1073, 1084, 1084, 1131, 1131, 1171, 1171]}, "(0, ζ, 0)": {"ζ = 0": [0, 0, 0, 28, 29, 30, 31, 32, 36, 36, 45, 47, 48, 55, 60, 65, 67, 68, 72, 74, 74, 79, 82, 82, 89, 90, 92, 92, 95, 97, 99, 102, 104, 113, 120, 121, 448, 449, 449, 449, 449, 452, 452, 457, 607, 609, 609, 610, 610, 611, 614, 614, 615, 616, 621, 623, 934, 934, 935, 935, 1045, 1049, 1060, 1070, 1072, 1076, 1093, 1118, 1122, 1124, 1139, 1169], "ζ = 1/4*": [13, 19, 27, 28, 29, 33, 33, 34, 34, 38, 44, 49, 51, 55, 55, 59, 67, 68, 70, 73, 73, 76, 79, 80, 91, 91, 92, 93, 97, 99, 101, 102, 103, 110, 114, 116, 448, 448, 449, 450, 451, 454, 454, 455, 608, 609, 609, 609, 611, 611, 613, 613, 615, 618, 619, 621, 934, 934, 934, 935, 1047, 1056, 1059, 1072, 1074, 1080, 1087, 1112, 1122, 1124, 1139, 1159], "ζ = 1/2": [22, 22, 27, 27, 28, 28, 34, 34, 40, 40, 45, 45, 54, 54, 60, 60, 63, 63, 73, 73, 74, 74, 78, 78, 88, 88, 93, 93, 100, 100, 102, 102, 108, 108, 108, 108, 448, 448, 449, 449, 451, 451, 459, 459, 608, 608, 609, 609, 612, 612, 613, 613, 616, 616, 618, 618, 934, 934, 934, 934, 1050, 1050, 1069, 1069, 1079, 1079, 1097, 1097, 1122, 1122, 1144, 1144]}, "(0, 0, ζ)": {"ζ = 0": [0, 0, 0, 28, 29, 30, 31, 32, 36, 36, 45, 47, 48, 50, 60, 65, 67, 68, 72, 74, 74, 82, 82, 89, 90, 92, 92, 92, 95, 97, 99, 102, 102, 105, 113, 128, 448, 449, 449, 449, 449, 452, 452, 457, 606, 607, 609, 609, 610, 611, 614, 614, 616, 617, 621, 623, 934, 935, 935, 935, 1042, 1045, 1049, 1060, 1072, 1076, 1093, 1122, 1124, 1133, 1139, 1170], "ζ = 1/4*": [9, 12, 25, 26, 29, 30, 30, 32, 33, 44, 48, 48, 49, 53, 55, 64, 69, 72, 74, 75, 76, 80, 82, 87, 89, 92, 94, 94, 96, 97, 99, 100, 102, 105, 113, 125, 448, 448, 449, 449, 450, 452, 452, 455, 607, 607, 609, 610, 610, 610, 614, 615, 615, 617, 621, 623, 934, 934, 935, 935, 1043, 1045, 1050, 1058, 1075, 1077, 1102, 1122, 1123, 1130, 1141, 1164], "ζ = 1/2": [18, 18, 22, 22, 32, 32, 33, 33, 44, 44, 49, 49, 51, 51, 60, 60, 73, 73, 75, 75, 76, 76, 86, 86, 91, 91, 95, 95, 96, 96, 99, 99, 104, 104, 117, 117, 447, 447, 449, 449, 452, 452, 452, 452, 607, 607, 610, 610, 610, 610, 614, 614, 616, 616, 622, 622, 934, 934, 935, 935, 1044, 1044, 1054, 1054, 1078, 1078, 1118, 1118, 1122, 1122, 1151, 1151]}}, "density_of_states": {"bin_width_cm-1": 100, "percent_of_modes": [42, 8, 0, 0, 11, 0, 17, 0, 0, 6, 10, 7]}, "mean_frequency_cm-1": 420, "mean_frequency_by_element_cm-1": {"Tl": 41, "Cl": 634, "O": 462}, "debye_temperature_of_the_mean_frequency_K": 806, "widest_gap_cm-1": 319, "branch_groups": [{"branches": 36, "range_cm-1": [0, 128], "kinetic_energy_percent": {"O": 55, "Tl": 33, "Cl": 12}}, {"branches": 8, "range_cm-1": [447, 459], "kinetic_energy_percent": {"O": 100}}, {"branches": 12, "range_cm-1": [605, 623], "kinetic_energy_percent": {"O": 80, "Cl": 20}}, {"branches": 4, "range_cm-1": [934, 935], "kinetic_energy_percent": {"O": 99}}, {"branches": 12, "range_cm-1": [1042, 1174], "kinetic_energy_percent": {"O": 56, "Cl": 44}}], "zero_point_energy_meV_per_atom": 78.1, "vibrational_free_energy_meV_per_atom": {"50 K": 77, "100 K": 71, "200 K": 50, "298 K": 22, "600 K": -95, "1000 K": -304}, "vibrational_entropy_J_per_K_mol_atoms": {"50 K": 7.7, "100 K": 14.9, "200 K": 23.9, "298 K": 30.2, "600 K": 44.0, "1000 K": 55.6}, "isochoric_heat_capacity_J_per_K_mol_atoms": {"50 K": 9.0, "100 K": 11.6, "200 K": 14.6, "298 K": 17.3, "600 K": 21.8, "1000 K": 23.6}, "isochoric_specific_heat_at_298_K_J_per_g_K": 0.341, "mean_on_site_force_constant_N_per_m": {"Tl": 26, "Cl": 1269, "O": 332}, "rms_displacement_along_one_axis_at_298_K_Å": {"Tl": 0.199, "Cl": 0.175, "O": 0.226}, "rms_displacement_along_one_axis_at_0_K_Å": {"Tl": 0.049, "Cl": 0.056, "O": 0.084}, "rms_displacement_by_axis_at_298_K_Å": {"Tl": {"a": 0.184, "b": 0.215, "c": 0.198}, "Cl": {"a": 0.171, "b": 0.184, "c": 0.17}, "O": {"a": 0.225, "b": 0.23, "c": 0.224}}}, "ground_state": {"method": "r²SCAN", "program": "dft", "energy_above_hull_meV_per_atom": 104, "magnetic_order": "none"}, "notes_on_the_results": {"notes": ["The zone's boundary is listed only where a wave doubles the cell. The softest mode there has 70% of its kinetic energy on Tl and 21% on O, and moves the atoms mostly along b. O moves furthest.", "The remaining notes are on the crystal's structure and ground state.", "Learned potentials relaxed some other structures of this formula and put them higher, and DFT didn't calculate them, so one may still be lower."]}, "run_times": {"this_property": ["r²SCAN single point (24 atoms, 32 k-points): 17 s on 4 vCPUs (AMD EPYC).", "r²SCAN single point, 93 runs: from 5 s (24 atoms, 32 k-points) to 25 s (48 atoms, 16 k-points) on 16 vCPUs (AMD EPYC), summing to 26 min.", "r²SCAN DFPT permittivity and Born charges with their ground state (24 atoms, 24 k-points, further k-points of its own for the field's response): 15 s on 16 vCPUs (AMD EPYC).", "phonopy, phonon spectrum and thermal properties from given force constants (24 atoms): 4 s on 4 vCPUs (AMD EPYC).", "phonopy, phonon density of states from given force constants (24 atoms): 2 s on 4 vCPUs (AMD EPYC).", "phonopy, phonon dispersion from given force constants (24 atoms): 2 s on 4 vCPUs (AMD EPYC).", "Together these used 6.9 vCPU-hours."]}}